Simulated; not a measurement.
{"formula": "CuInTe2", "space_group": "Pmn2_1", "property": "optical response and colour of a metal", "method": {"name": "r²SCAN+rVV10", "program": "dft", "known_error": "In our tests on 21 metals, its reflectance near 633 nm missed the measured one by 4 percentage points in the median, but by 19 to 28 in copper, TiN and AuAl₂, and in an earlier test by 38 in VN."}, "notes": ["The spectrum is that of independent particles, without local fields or spin–orbit coupling. The free electrons' damping isn't calculated, but taken as 0.1 eV. The transitions between bands are smeared by 0.1 eV, and their lifetimes, which would smooth peaks and dips, are left out.", "A reflectance is a flat surface's at normal incidence, and the colour is that of its mirror reflection in daylight. They and ε are means over polarisations. The film is free-standing and has that mean ε, and the sunlight is AM1.5G. The sphere is far smaller than the wavelength, and a value for a range is a mean over photon energy. The dip is the lowest clear local minimum from 390 to 750 nm, and its place is only rough.", "r²SCAN+rVV10 puts the filled d bands of Cu too high, so any transitions from them begin too low, in a true metal by some tenths of an eV.", "The remaining notes are on the crystal's structure and ground state.", "r²SCAN+rVV10 puts Cu's and Ag's filled d levels too high, so such a compound's gap is typically 0.6 to 1.1 eV too narrow, and can close."], "caution": "Some of these results are doubtful; see the notes after them.", "structure": {"cell": {"a": 4.399, "b": 8.812, "c": 6.174}, "sites": [["Cu", "2a", 0, 0.1095, 0], ["In", "2a", 0, 0.6461, 0.0336], ["Te", "2a", 0, 0.3549, 0.2373], ["Te", "2a", 0, 0.9, 0.2892]], "relaxed_in": "r²SCAN+rVV10", "starting_structure": "a calculated one from the Alexandria database"}, "values": {"unscreened_plasma_energy_of_free_electrons_eV": null, "polarisation_of_plasmon_and_onset": "none, as they are those of the mean ε", "lowest_plasmon_eV": null, "interband_onset_eV": null, "reflectance_percent": {"450 nm": 34, "550 nm": 28, "633 nm": 33, "650 nm": 34}, "permittivity_at_633_nm": {"ε1": 6.5, "ε2": 8.3}, "dip_in_reflectance": {"wavelength_nm": 550, "reflectance_percent": 28}, "interband_ε2": {"0.5 eV": 2.5, "0.75 eV": 3.3, "1 eV": 5.3, "1.25 eV": 9.1, "1.5 eV": 13, "2 eV": 7.9, "3 eV": 9.1, "5 eV": 8.6}, "colour_CIELAB": {"L*": 61, "a*": 5, "b*": -5, "C*": 7}, "sunlight_absorbed_by_an_opaque_piece_percent": 64, "daylight_through_a_10_nm_film_percent": 51, "width_of_hyperbolic_range_eV": 0.0, "absorption_of_a_small_sphere_in_water_um2_per_um3": {"400 to 700 nm": 10, "700 to 1350 nm": 3.9}, "mean_interband_ε2_from_800_to_2500_nm": 6.6}, "ground_state": {"method": "r²SCAN+rVV10", "program": "dft", "energy_above_hull_meV_per_atom": 49, "magnetic_order": "none"}, "notes_on_the_results": {"notes": ["In this method it is a semimetal, whose few free carriers depend on how the Fermi level is smeared. Their plasma energy comes out about 0.2 eV (0.3 along a, 0.2 along b and 0.2 along c), which is too rough to count as a value, and the plasmon gets none either.", "Up to 8 eV, the mean ε₂ of the transitions between bands has local peaks of 12 at 1.5 eV and 13 at 4.4 eV. It is already over 1 at 0.3 eV, the lowest energy that is looked at, so no onset is given.", "At 633 nm, depending on the polarisation, it reflects 31% along a, 36% along b and 32% along c, a contrast of 5 points.", "Between 0.5 and 5 eV, a small sphere of it in water absorbs with its most prominent peak at 2.08 eV, where its cross-section for each volume is 10 μm² per μm³ and ε is 6.4 + 8.8i. By 5 eV that cross-section has risen further, to 55. The sphere's plasmon needs ε₁ near −3.5 and a small ε₂.", "From 4.42 eV to 5.51 eV, ε₁ is negative for one polarisation and positive for another. But to count as hyperbolic it has to be larger in size than ε₂ in both, and no such range is 0.05 eV wide. Within that stretch it comes nearest at 4.61 eV, where ε is 2.4 + 13i along a, −2.1 + 11i along b and 0.31 + 11i along c.", "The remaining notes are on the crystal's structure and ground state.", "The crystal lies 49 meV per atom above another structure of this formula, a measured one (COD 1542207) in space group I-42d."]}, "run_times": {"this_property": ["r²SCAN+rVV10 single point with independent-particle optics (8 atoms, 240 k-points, 65 empty bands): 54 min on 4 vCPUs (AMD EPYC)."]}}